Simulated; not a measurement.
{"material": "amorphous Al₈₈Si₁₂ oxynitride with 50% N", "nominal_atomic_percent": {"Al": 39.15, "N": 27.76, "O": 27.76, "Si": 5.34}, "how_its_cells_were_made": "The learned potential PET-MAD-S 1.6 cooled 6 melts of about 100 atoms (starting temperature 3400 to 4200 K) at 75 to 93 K/ps, with its pressure corrected to DFT's, to 45% of their starting temperature, and then to 300 K in a few ps. VASP, in r²SCAN+rVV10 without spin, then relaxed each glass's atoms and volume at 0 K. Springs kept the hot anions from pairing. So fast a quench leaves more disorder than a real glass has, and the composition may really crystallise or unmix.", "cell": "Number 4 of 6. One cell's values scatter about the glass's.", "atoms_in_the_cell": {"Al": 40, "N": 28, "O": 28, "Si": 5}, "structure": {"method": "A learned potential's quench, last relaxed in r²SCAN+rVV10 by our DFT code.", "cubic_cell_side_angstrom": 10.232, "positions_angstrom": {"Al": [[7.35, 2.3, 9.48], [0.53, 0.9, 9.78], [4.75, 2.13, 7.97], [2.06, 3.87, 0.27], [8.34, 0.79, 1.72], [7.36, 5.45, 8.04], [4.88, 1.67, 5.14], [2.49, 6.68, 9.43], [4.44, 4.45, 2.99], [3.91, 9.02, 8.11], [0.57, 8.45, 1.5], [6.09, 7.55, 6.01], [2.22, 1.05, 7.26], [8.75, 7.73, 6.88], [5.27, 7.5, 3.19], [8.28, 8.48, 3.17], [7.21, 5.58, 4.57], [1.75, 3.52, 3.06], [9.78, 6.13, 10.02], [0.04, 2.82, 6.5], [1.9, 1.27, 4.41], [5.17, 4.59, 5.86], [2.07, 4.35, 5.29], [5.72, 7.35, 9.99], [4.9, 4.37, 10.03], [9.37, 3.1, 3.98], [6.49, 10.16, 7.21], [7.11, 5.06, 0.82], [9.54, 3.44, 0.91], [5.23, 0.19, 2.75], [3.7, 8.57, 1.04], [2.36, 6.8, 3.43], [5.38, 0.77, 10.09], [0.77, 8.54, 8.52], [2.57, 0.98, 1.27], [9.31, 0.3, 7.57], [2.65, 4.33, 7.78], [3.19, 9.23, 5.0], [7.71, 0.62, 4.4], [0.31, 8.59, 4.88]], "N": [[1.71, 6.92, 7.66], [6.86, 7.33, 4.06], [3.93, 7.86, 9.55], [6.58, 5.75, 6.37], [5.41, 2.63, 9.58], [7.2, 0.64, 0.24], [9.77, 6.66, 5.7], [4.22, 0.14, 1.16], [8.58, 2.7, 5.65], [0.87, 7.4, 10.12], [7.21, 8.55, 6.98], [1.33, 5.31, 3.88], [2.16, 7.67, 5.05], [5.62, 2.86, 6.48], [3.15, 4.89, 9.44], [8.98, 9.22, 1.52], [6.21, 5.63, 9.5], [3.47, 5.25, 6.35], [4.27, 8.08, 6.51], [9.57, 9.68, 9.17], [0.91, 2.77, 4.83], [3.26, 0.8, 5.66], [4.98, 0.27, 8.27], [0.48, 1.49, 7.69], [10.05, 7.56, 3.22], [0.94, 4.4, 6.96], [9.15, 6.29, 8.2], [7.68, 1.24, 7.77]], "O": [[10.1, 8.99, 6.81], [6.96, 10.0, 2.94], [2.22, 9.69, 8.15], [8.88, 9.53, 4.58], [0.06, 3.48, 2.44], [2.21, 1.75, 2.76], [5.28, 7.74, 1.47], [1.97, 2.11, 0.01], [1.39, 10.0, 0.77], [9.57, 1.71, 0.56], [3.37, 3.63, 4.25], [8.77, 4.94, 3.94], [2.37, 7.93, 2.05], [4.05, 6.22, 3.38], [2.87, 4.14, 1.8], [0.39, 4.46, 10.18], [6.29, 0.52, 5.49], [5.12, 1.76, 3.44], [8.58, 5.93, 1.03], [4.44, 9.07, 3.68], [7.71, 3.69, 8.09], [1.4, 9.87, 4.31], [8.44, 1.77, 3.2], [5.49, 4.63, 1.52], [7.84, 3.48, 0.54], [5.84, 4.52, 4.18], [3.07, 2.6, 7.69], [7.16, 8.26, 9.75]], "Si": [[0.27, 5.95, 7.12], [2.95, 6.94, 6.37], [10.04, 6.08, 4.07], [8.21, 9.39, 10.2], [7.38, 2.65, 6.81]]}}, "density": {"method": "The volume that VASP's r²SCAN+rVV10 gave after the learned potential's quench.", "known_error": "It was 4% from the measured density (root mean square) in 45 oxide glasses and dense films.", "g_per_cm3": 3.19}, "thermal_conductivity": {"method": "Calculated by the harmonic theory of Allen and Feldman, in r²SCAN+rVV10 without spin, by our plane-wave PAW DFT code. That relaxed the cell's atoms again at its volume, to 0.003 eV/Å, and found its force constants by perturbation theory, at 500 eV and Γ. They were interpolated to 4×4×4 wavevectors, with the long-ranged forces of the Born charges. A mode's diffusivity sums its couplings to the others by the heat flux, and we gave that sum's delta function a Gaussian's standard deviation of 1.6 meV, which is four spacings of the lower half of the modes. The modes have Bose–Einstein statistics, and the structure is frozen at every temperature. Anharmonicity, the long free paths of sound waves, any electrons' heat and a film's interfaces are left out.", "known_error": "It usually reads low, and it failed its check on films. For about 55 bulk oxide glasses at room temperature, it gave a median 0.8 of the measured value, and 0.65 to 1.1 for eight in ten. About a quarter of those were measured as diffusivities, which we multiplied by our own heat capacities. For 19 oxide and nitride films the median was 0.8 too, but that range was 0.5 to 1.6, and it predicted the changes between one laboratory's films no better than assuming none. In–Zn and In–Ga–Zn oxides read 0.45 to 0.75, and no oxide of Hf or Zr could be checked. Other temperatures are nearly unchecked, and the cold values can be much lower still, as Si₃N₄'s was at 100 K.", "cautions": ["Some of these results are doubtful; see the notes after them."], "at_300_k_w_per_m_k": 1.56, "along_x_y_and_z_at_300_k_w_per_m_k": [1.66, 1.56, 1.47], "by_temperature_w_per_m_k": {"100 K": 0.567, "150 K": 0.929, "200 K": 1.21, "250 K": 1.41, "300 K": 1.56, "400 K": 1.76, "500 K": 1.87, "600 K": 1.94}, "notes_on_the_results": {"cautions": ["In this cell, the Bragg reflections are near or over our limit for a glass, so there may be some crystalline order.", "In this cell, halving or doubling the Gaussian changes the value at 100 K by 16%."]}}, "dielectric_response": {"method": "Perturbation theory in r²SCAN+rVV10 by our DFT code, on a shifted 2×2×2 mesh, with the ions' part from the harmonic modes at Γ. One soft mode can dominate that part in a cell.", "known_error": "These weren't themselves checked against measurements. In 356 oxide cells both constants were a median 2% above those of a method in VASP, whose static constant erred by about 25% against measured oxides. That one was 1.6 to 1.8 times too high for five of nine films with much La or Zr, and only 0.4 to 0.6 of the four highest measured constants, those of Nb₂O₅, SrTa₂O₆, LaLuO₃ and a bismuth borate.", "electronic_dielectric_constant": 3.58, "static_dielectric_constant": 9.89, "mean_born_charges_e": {"Al": 2.72, "N": -2.37, "O": -2.04, "Si": 2.97}}, "run_times": ["r²SCAN+rVV10 relaxation, perturbation theory with a field and Allen–Feldman sums in our DFT code (101 atoms): 329 s on 16 vCPUs (AMD EPYC)."]}